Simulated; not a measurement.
{"step": "Mo((CH3)3CN)2Cl2* → Mo((CH3)3CN)Cl2* + (CH3)3CN*", "covered_by": "H*, 20 in the cell, or 11.4 a nm²", "face": "Mo(110)", "about": "Part of a network of reactions for the thermal atomic layer deposition of Mo on itself. The slab was cut from the crystal at rev-vdW-DF2's lattice (a = 3.149 Å), and is 6.7 Å thick, with its lowest 50% of atoms held. In rev-vdW-DF2's tests of this slab with Cl, CO and an adatom, a finer k-mesh than the energies' moved an energy of adsorption by up to 0.03 eV (1.5%), a wider cell (where the site was the same) by 0.02 eV (0.8%), and more held layers by 0.02 eV (0.9%), where the percentages are of those energies' mean size. ", "method": "Plane-wave PAW DFT in our DFT code. rev-vdW-DF2 made the structures and vibrations, from starts that learned potentials proposed, and r²SCAN+rVV10, optB88-vdW and RPBE are single points on those structures. optB88-vdW is close kin to rev-vdW-DF2, so their agreement shows little. RPBE has no dispersion, so it binds large fragments too weakly, to the slab and to each other. A star marks what is adsorbed. Energies are electronic, with no zero-point energy unless they say so. PET-MAD ran with D3 dispersion. The slab is Mo100, with its lowest 50 atoms held, in a cell of 1.75 nm² by 25 Å, with a dipole correction. Its k-mesh is 2×2 shifted for structures and 3×3 for energies, which are extrapolated from a Gaussian smearing of 0.2 eV. Each energy had a search for lower electronic states. rev-vdW-DF2's also tested for a magnet, and the other methods have spin only where it found one. In a bond or a structure the slab's atoms are marked (s) and the layer's (l), and z is from the slab's highest atom under the layer alone. Atoms count as bonded within 1.22 times the sum of their covalent radii plus 0.1 Å, and hollows of different stacking aren't told apart. Wavenumbers are with the slab held still, so by the reduced mass the stretch of a bond to one of its atoms is too low, by up to about half where that atom is much the lighter. The layer is held still too, so the stretch of a heavy atom's bond to one of its light atoms can be several times too low. The layer's copies are spectators, and whatever the equation names is added to them. Every structure has that same count, which stay whole on the slab but are arranged anew, and its energy is taken against the layer alone, as its own search arranged it, which needn't be the lowest way. What is added can squeeze the spectators into the rest of a small cell, which can cost more than on a wide face at this coverage. Only a metal atom that is added, bare or in a complex, may bond to spectators, and not if one of its ligands is their like. Any other bond to one counts as another species, and so as another step. Whether such a layer would form, or last at a process's temperature, isn't tested here. Each reactant and product is at its lowest found, in a cell of its own with the whole layer. But Mo((CH3)3CN)2Cl2* was sought by landing the free molecule, so a lower form may lie behind a barrier. A path may pass through such a form, and the values still count from the given one.", "the_layer_alone_in_rev-vdW-DF2": {"copies_by_their_bonds": {"H to 3 Mo": 20}}, "search": "The learned potential PET-MAD began 18 scans and 40 guesses with the bonds half made, tried tops in 96 further arrangements of the spectators, and refined the lowest. A further search put DFT's top on the clean face among the spectators. DFT tried only the lowest few paths, and a lower one may exist. Moves between sites, of the spectators too, are taken to be faster than the step.", "known_errors": ["Against 15 barriers of small molecules on Ru, Rh, Ir and NiAl, derived from measurements (three are those of functionals that match molecular beams, one of them RPBE), the mean absolute error was 0.41 eV (46% of the mean size) in rev-vdW-DF2, 0.50 (55%) in r²SCAN+rVV10, 0.35 (39%) in optB88-vdW and 0.16 (18%) in RPBE. On average rev-vdW-DF2 put the 7 from the gas 0.56 eV (77%) too low, the 5 splittings on the surface 0.29 eV (31%) too low and the 3 recombinations 0.28 eV (22%) too high. In rev-vdW-DF2, 29 differences between them of over 0.2 eV (0.87 on average) were 58% off, and 86% had the right sign. So rev-vdW-DF2 missed our pass mark (0.2 eV and 25%, with differences under 50% off and 85% right in sign). RPBE met it. Trends between faces are barely tested. No measured case had a halogen, a precursor or a large ligand, or was on Mo or a silicide.", "In all 26 whole reactions that were checked against tabulated enthalpies (of metal halides, carbonyls and RuO₄), all four methods put the way from the gaseous precursor to the film too far uphill, by a mean 1.6 to 1.9 eV a molecule (47% to 57% of the mean size). Their spread doesn't show this error, and how it's shared among the steps is unknown.", "That check is of clean faces. Among spectators only two values were checked, water's binding among O on Ru and CO's barrier to burning among O on Rh (with 0.44 of a layer, against the measured 0.5), and the mean absolute error was 0.18 eV (20% of the mean size) in rev-vdW-DF2, 0.33 (37%) in r²SCAN+rVV10, 0.18 (21%) in optB88-vdW and 0.27 (30%) in RPBE. These are too few for a pass.", "A lower arrangement may exist. A fragment that is no step's reactant has seldom had such a start.", "Of 161 random states and tops on covered faces, a search twice as long from another seed found one lower by over 0.1 eV for 29 (18%), by 1.12 eV at most, and only a higher one for 25. It found one for 1 of the 2 that had none.", "In 14 random cases with no spin in the narrower cells, VASP's r²SCAN+rVV10 gave the saddles' heights over their two ends within 0.008 eV of this program's on average (1.0% of their mean size), and 0.04 eV at worst."], "outcome": "The top is a saddle that was converged on DFT's forces, with a negative curvature along its mode. DFT relaxations from its two sides gave the structures before and after it. Those could stop at 0.05 eV/Å, so either may be a shelf and no true minimum.", "top_above_the_reactants_eV": {"covered": {"rev-vdW-DF2": 0.59, "r²SCAN+rVV10": 0.65, "optB88-vdW": 0.63, "RPBE": 0.92, "range": "0.33 eV, 47% of their mean size (0.06 eV without RPBE)"}, "clean": {"rev-vdW-DF2": 0.43, "r²SCAN+rVV10": 0.47, "optB88-vdW": 0.45, "RPBE": 0.76}}, "top_above_the_free_molecule_eV": {"covered": {"rev-vdW-DF2": -3.65, "r²SCAN+rVV10": -4.16, "optB88-vdW": -3.62, "RPBE": 0.04, "range": "4.20 eV, 146% of their mean size (0.54 eV without RPBE)", "signs": "differ, but only by RPBE's"}, "clean": {"rev-vdW-DF2": -5.1, "r²SCAN+rVV10": -5.66, "optB88-vdW": -5.09, "RPBE": -1.57}}, "rise_of_the_top_from_the_clean_face_eV": {"rev-vdW-DF2": 1.45, "r²SCAN+rVV10": 1.5, "optB88-vdW": 1.46, "RPBE": 1.61, "range": "0.16 eV, 11% of their mean size (0.05 eV without RPBE)", "signs": "agree"}, "entrance": "PET-MAD pressed the molecule through the layer onto the slab and lifted it off in several ways, and DFT relaxed only the highest point of the lowest one or two, with the height of its centre held and springs that keep its bonds from stretching far, which can raise it. A point whose layer then moved by over 0.8 Å is passed over, so the easiest way in may be lower. It lay 3.2 Å from the slab, and at -0.63 eV against the free molecule in rev-vdW-DF2. So no clear barrier over the gas was seen, but the potential may hide one further in.", "rates": {"about": "By transition-state theory, at kT/h over the highest in free energy of the top and the two sides, with no tunnelling, diffusion or count of equivalent paths. Where two fragments meet, a constant is per site, and is to be multiplied by both coverages. The adsorbate's atoms vibrate harmonically on a rigid slab, with imaginary modes and those under 50 cm⁻¹ raised to that, which understates the entropy of what is loosely bound. They leave out the layer's own vibrations and the entropy of its arrangements. The products apart have no energy here, so no rise to them is counted.", "°C": [200, 300, 400], "forward": {"rev-vdW-DF2_zero_point_change_to_the_top_eV": -0.01, "rev-vdW-DF2_prefactor_over_the_top_at_300_°C_per_s": "5.6e+11", "log10_rate_constant_per_s": {"rev-vdW-DF2": [5.6, 6.7, 7.4], "r²SCAN+rVV10": [4.9, 6.1, 6.9], "optB88-vdW": [5.2, 6.3, 7.1], "RPBE": [2.0, 3.7, 4.9], "range": [3.6, 3.0, 2.5], "range_without_RPBE": [0.7, 0.6, 0.5]}}, "from_the_gas": {"about": "Of an ideal gas that is trapped at every collision, and then either leaves or takes this step, on 15 sites a nm². It assumes a free way to where the path begins, which may be a ready hole in the layer, so the real chance may be orders of magnitude lower.", "collisions_per_site_and_s_at_10_Pa": [4600.0, 4200.0, 3900.0], "log10_chance_per_collision_if_the_way_in_is_free": {"rev-vdW-DF2": [0.0, 0.0, 0.0], "r²SCAN+rVV10": [0.0, 0.0, 0.0], "optB88-vdW": [0.0, 0.0, 0.0], "RPBE": [-10.1, -10.0, -9.8], "range": [10.1, 10.0, 9.8], "range_without_RPBE": [0.0, 0.0, 0.0]}}}, "in_rev-vdW-DF2": {"apart": {"Mo((CH3)3CN)2Cl2*": "Mo to 3 Mo; N to 1 Mo (×2); Cl to 3 Mo (×2)"}, "along_the_path": {"before": {"eV_against_the_top_on_the_structures_mesh": -0.18, "parting_Mo1–N15_Å": 2.26, "bonded": "Mo to 4 Mo; N to 3 Mo; N to 2 Mo; Cl to 1 Mo; Cl to 2 Mo"}, "top": {"eV_against_the_top_on_the_structures_mesh": 0.0, "parting_Mo1–N15_Å": 3.0, "bonded": "Mo to 4 Mo; N to 3 Mo; N to 2 Mo; Cl to 1 Mo; Cl to 2 Mo"}, "after": {"eV_against_the_top_on_the_structures_mesh": -0.52, "parting_Mo1–N15_Å": 3.88, "bonded": "Mo to 4 Mo; N to 3 Mo; N to 1 Mo; Cl to 3 Mo"}}, "at_the_top": {"bonds_to_the_slab_Å": {"Mo1–Mo(s)": [2.33, 2.74, 2.94, 3.13], "N15–Mo(s)": [2.1, 2.12, 2.23], "N29–Mo(s)": [2.12, 2.27], "Cl30–Mo(s)": [2.73], "Cl31–Mo(s)": [2.55, 2.69]}, "own_bonds_Å": {"C2–C6": 1.54, "C6–C7": 1.53, "C6–C11": 1.53, "C6–N15": 1.51, "C16–C20": 1.54, "C20–C21": 1.54, "C20–C25": 1.53, "Mo1–N29": 2.01, "C20–N29": 1.53, "Mo1–Cl30": 2.39, "Mo1–Cl31": 2.77}, "bader_charge_e": -1.94, "bader_charges_e": {"Mo1": 0.9, "C2": 0.0, "C6": 0.33, "C7": 0.01, "C11": 0.01, "N15": -1.19, "C16": 0.01, "C20": 0.3, "C21": 0.01, "C25": 0.02, "N29": -1.14, "Cl30": -0.56, "Cl31": -0.59}, "work_function_eV": {"the_layer_alone": 4.84, "with_it": 4.08}, "wavenumbers_cm-1": "65i 67 77 97 105 116 118 141 142 150 157 166 182 202 208 211 223 231 247 260 267 270 292 298 307 332 368 388 400 405 422 475 480 510 514 523 572 757 759 834 861 876 890 897 904 917 927 990 997 998 1006 1129 1134 1183 1184 1203 1204 1325 1334 1337 1340 1361 1371 1397 1404 1414 1419 1424 1431 1436 1440 1445 1451 1462 1469 2838 2907 2921 2944 2951 2951 2970 2981 2982 2998 3012 3012 3018 3027 3033 3038 3049 3084", "to_the_nearest_spectators_Å": ["H22–H(l) 1.98", "H26–H(l) 2.14", "H26–H(l) 2.17"], "structure_Å": "Mo1 0.00 0.00 1.96; C2 1.80 -4.38 3.08; H3 0.89 -4.81 2.61; H4 2.68 -4.84 2.62; H5 1.79 -4.66 4.14; C6 1.83 -2.85 2.95; C7 0.61 -2.36 3.73; H8 0.70 -2.61 4.80; H9 0.50 -1.26 3.71; H10 -0.31 -2.82 3.34; C11 3.15 -2.36 3.56; H12 3.31 -1.30 3.32; H13 3.99 -2.92 3.15; H14 3.14 -2.49 4.65; N15 1.74 -2.41 1.51; C16 1.76 0.82 4.48; H17 0.66 0.88 4.55; H18 2.15 1.29 5.39; H19 2.07 -0.23 4.50; C20 2.30 1.58 3.26; C21 1.90 3.05 3.45; H22 2.47 3.71 2.78; H23 0.83 3.21 3.29; H24 2.14 3.35 4.49; C25 3.83 1.50 3.29; H26 4.27 2.17 2.54; H27 4.20 1.83 4.27; H28 4.20 0.48 3.10; N29 1.74 1.01 1.96; Cl30 -1.40 1.75 2.80; Cl31 -2.34 -1.48 2.16; Mo(s) -0.68 -0.56 -0.21; Mo(s) -1.49 2.02 0.09; Mo(s) 2.15 -0.54 0.35; Mo(s) 1.22 1.95 0.13; Mo(s) 0.36 -3.03 0.05; Mo(s) 3.02 -3.16 -0.01; Mo(s) -3.37 -0.59 0.01; Mo(s) -2.37 -3.11 0.01; H(l) 1.62 3.68 0.99; H(l) 5.29 1.14 0.96; H(l) 4.35 3.71 1.01"}}, "doubts": ["Some of these results are doubtful; see the notes after them."], "notes_on_the_results": {"doubts": ["In rev-vdW-DF2 1 of 5 starts of Mo((CH3)3CN)2Cl2* on the clean face didn't stay as they were. The lowest of those became Mo((CH3)3CN)2Cl* + Cl*, 0.01 eV below the given state, which may be short-lived.", "On PET-MAD 58 of 112 starts of Mo((CH3)3CN)2Cl2* on the clean face broke up, so it may split as it lands. Its state is only the lowest that stayed whole."]}, "run_times": ["a search for a fragment's layers with the learned potential PET-MAD (142 atoms): 2,122 s on 16 vCPUs (AMD EPYC).", "anneals by molecular dynamics, and relaxations with a learned potential, and not DFT (120 atoms): 104 s on one shared H100.", "relaxations with a learned potential, and not DFT (120 atoms): 1 s on one shared H100.", "rev-vdW-DF2 relaxation of a slab in our DFT code, 4 runs (120 atoms): 72 to 83 s each on 16 vCPUs (AMD EPYC).", "rev-vdW-DF2 single point on a slab in our DFT code, with a search for lower electronic states, 3 runs (120 atoms): 46 to 412 s each on 16 vCPUs (AMD EPYC).", "a search for a fragment's poses with the learned potential PET-MAD (131 atoms): 2,173 s on 16 vCPUs (AMD EPYC).", "a search for a step's saddles with the learned potential PET-MAD, 3 runs (131 to 151 atoms): 3,088 to 3,665 s each on 16 vCPUs (AMD EPYC).", "a search for a fragment's poses among spectators with the learned potential PET-MAD (151 atoms): 1,327 s on 16 vCPUs (Intel Xeon).", "rev-vdW-DF2 search for a saddle and its ends in our DFT code, with the learned potential PET-MAD choosing the steps, 3 runs (151 atoms): 1,137 to 2,996 s each on 16 vCPUs (AMD EPYC, Intel Xeon).", "r²SCAN+rVV10 single point on a slab in our DFT code, with a search for lower electronic states, 2 runs (120 to 151 atoms): 276 to 1,036 s each on 16 vCPUs (AMD EPYC, Intel Xeon).", "optB88-vdW single point on a slab in our DFT code, with a search for lower electronic states, 2 runs (120 to 151 atoms): 72 to 270 s each on 16 vCPUs (AMD EPYC, Intel Xeon).", "RPBE single point on a slab in our DFT code, with a search for lower electronic states, 2 runs (120 to 151 atoms): 81 to 115 s each on 16 vCPUs (AMD EPYC).", "a run of our DFT code that needed more memory (151 atoms): 315 s on 16 vCPUs (AMD EPYC).", "rev-vdW-DF2 single point on a slab in our DFT code, with a search for lower electronic states (151 atoms): 638 s on 32 vCPUs (Intel Xeon).", "rev-vdW-DF2 force constants of an adsorbate by finite differences in our DFT code, 6 runs (151 atoms): 1,192 to 2,577 s each on 16 vCPUs (AMD EPYC, Intel Xeon)."]}